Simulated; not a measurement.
{"material": "perovskite SrTiO₃, as a (111) film clamped to the lattice of SrNbO₃", "wanted": "its permittivity, soft modes and gap, as a capacitor's dielectric", "series": ["perovskite SrTiO₃, as a (hkl) film clamped to the lattice of SrNbO₃: the film's plane changes", "perovskite SrTiO₃, as a (111) film clamped to the lattice of an electrode: the electrode changes"], "method": "Plane-wave PAW DFT in VASP 6.6.1 (a patched build, r10), at 0 K and without spin, in a neutral periodic cell, Sr₄Ti₄O₁₂. It has a cutoff of 600 eV, mostly the GW potentials, a correction for Pulay stress, and 16 k-points, moved a quarter of a step off Γ. The learned potential PET-MAD searched for distortions from 33 shaken starts, and PBEsol relaxed its lowest minimum. Each functional relaxed the atoms and the lattice itself, and went on downhill wherever a vibration at Γ was unstable, alone or with a strain, whose stiffness was taken from the learned potential. So only distortions with this cell's period were tried. PBEsol then relaxed the cell again from the forms into which a field of 1 MV/cm, in any functional, had switched it while storing under a quarter of its work. The forms that the field gave in the LDA were also relaxed in their own functional. None ended in another form of this phase that was clearly lower. The film is a bulk cell with no surfaces, which can stretch and shear out of its plane. Its strain is counted from the stress-free cell's lattice in the same functional, made cubic at its own volume, and is positive in tension. The electrode gives only its lattice, which is relaxed in that functional without spin. The misfit is between the two crystals' lattices, each averaged to its ideal phase's symmetry. Force constants are by central differences: along all 57 directions in PBEsol, and along the soft and polar ones (11 in r²SCAN+rVV10 and 11 in the LDA) in the others, with PBEsol's between the rest. Optical permittivities and Born charges are by perturbation theory, which VASP doesn't have for meta-GGAs. So each permittivity that is labelled r²SCAN+rVV10 has that functional's structure and forces, but PBEsol's optical part and Born charges on that structure. For fields of 1 MV/cm, the atoms are relaxed at fixed strain under the field's forces on their zero-field Born charges, with the symmetry that the field leaves. Gaps are on a finer mesh through Γ. A hybrid's is for the r²SCAN+rVV10 structure, as PBEsol's gap there plus the hybrid's change from it on a coarse mesh. The dielectric-dependent hybrid is PBE0 with its share of exact exchange set to 1 over PBEsol's mean optical permittivity there.", "definitions": "Permittivities are relative and at fixed strain, for one domain with classical ions at 0 K, and have no part from moving walls, hopping defects or carriers. a, b and c are the conventional axes of the ideal perovskite structure, as this cell deforms them. Where it shears them, values along a, b and c are along the three perpendicular directions that lie nearest to them. A mean is a third of the trace. A numerical range is for every force constant being 0.1 eV/Å² stiffer or softer, and a permittivity is given as over a value where a direction that carries a dipole is too flat to resolve. The permittivity between two fields is the change in electric displacement over the change in field, each applied to the relaxed cell. An axis's soft mode is the lowest transverse vibration that gives at least a tenth of the ions' permittivity along it, or else the one that gives most. Where several give about a tenth, a slight change in the forces can change which that is. Even with no strain, a film's plane can split equal vibrations, and so their share. A negative frequency is an imaginary one. A polar distortion is one that allows a polarisation which the ions on their ideal sites wouldn't, and may be only a dopant's off-centring. Shifts are from the nearest ideal sites, less the anions' mean shift. Their polarisation has no part from the electrons, and includes that of the atoms that move around a dopant or vacancy, which isn't ferroelectricity. Space groups hold within 0.012 Å, and coordinations are Hoppe's effective ones. A cell's framework is the bonds of the cations on Ti's sites, up to 1.3 times each one's mean length. The cell counts as its phase while it keeps most of the ideal framework's bonds, gains few others, and keeps roughly its shape, so it may be tilted, distorted, or rebuilt around a dopant.", "known_errors": ["Against measurements, where the first method is judged by marks that were set beforehand. In these checks alone, a cell with any polar distortion counts as having a 1/ε of 0, since none of the measured crystals is ferroelectric.", "1/ε of titanates and KTaO₃ at room temperature, in r²SCAN+rVV10, PBEsol and the LDA: 5 values are off by a mean 46%, 61% and 32%, or with signs −43%, −61% and −12% (mark 20%). That misses. Scored again afterwards, with each polar cell's own permittivity: 5 values are off by a mean 36%, 42% and 32%, or with signs −33%, −41% and −12%.", "1/ε of rutile, titanates and BaZrO₃ under 50 K, in r²SCAN+rVV10, PBEsol and the LDA: 6 values are off by a mean 32%, 49% and 31%, or with signs −27%, −49% and −2.7% (mark 20%). That misses.", "1/ε between undoped oxides or their axes, in r²SCAN+rVV10, PBEsol and the LDA: 20 changes are off by 23%, 24% and 26% of their mean size (mark 50%); the sign is right in 20, 20 and 20 of 20 (mark 80%). That passes. Scored again afterwards, with each polar cell's own permittivity: 20 changes are off by 24%, 26% and 26% of their mean size; the sign is right in 20, 19 and 20 of 20.", "Whether a crystal, alloy or strained film is ferroelectric when cold, in r²SCAN+rVV10, PBEsol and the LDA: it's right in 17, 15 and 17 of 19 (mark 80%). That passes.", "Anatase's soft mode under strain, with no measurement on strained rutile, in r²SCAN+rVV10, PBEsol and the LDA: 3 changes are off by 113%, 121% and 62% of their mean size (mark 50%); the sign is right in 3, 3 and 3 of 3 (mark 100%). That misses.", "SrTiO₃'s permittivity between ±1 MV/cm at room temperature, from a fit that is probably extrapolated, and which of two directions in rutile a field lowers more, in r²SCAN+rVV10, PBEsol and the LDA: 1 value is off by 39%, 54% and 17%, or with signs 39%, 54% and 17% (mark 30%); the sign is right in 1, 1 and 1 of 1 (mark 100%). That misses.", "Undoped oxides' soft modes at room temperature, in r²SCAN+rVV10, PBEsol and the LDA: 11 values are off by a mean 17%, 27% and 15%, or with signs −14%, −27% and −9% (mark 15%). That misses.", "Lattice constants from rutile to RuO₂, IrO₂ and SnO₂, in r²SCAN+rVV10, PBEsol and the LDA: 6 changes are off by 10%, 17% and 16% of their mean size (mark 20%); the sign is right in 6, 6 and 6 of 6 (mark 100%). That passes.", "Undoped oxides' lattice constants at room temperature, in r²SCAN+rVV10, PBEsol and the LDA: 12 values are off by a mean 0.2%, 0.3% and 1.2%, or with signs −0.2%, −0.3% and −1.2% (mark 0.5%). That passes.", "Undoped oxides' optical permittivity, which for the first method is PBEsol's on its structure, in r²SCAN+rVV10, PBEsol and the LDA: 7 values are off by a mean 15%, 16% and 15%, or with signs 15%, 16% and 15% (mark 10%). That misses.", "Undoped oxides' gaps, mostly optical ones, in HSE06, the dielectric-dependent hybrid, r²SCAN+rVV10, PBEsol and the LDA: 18 values are off by a mean 8%, 6%, 29%, 42% and 40%, or with signs −2.6%, 3.0%, −29%, −42% and −40% (mark 10%); 11 changes are off by 38%, 20%, 38%, 48% and 43% of their mean size (mark 50%); the sign is right in 10, 11, 10, 9 and 10 of 11 (mark 80%). That passes.", "Undoped SrTiO₃ is slightly ferroelectric here in r²SCAN+rVV10 and PBEsol, but not in the LDA, so a change that undoes this can raise its permittivity. The real crystal isn't polar even when cold, because of its ions' quantum motion, which is left out here.", "A ferroelectric cell's permittivity is that of one frozen domain. So a dopant or strain that makes it more polar can lower it here, and yet raise it at room temperature, by bringing the Curie point nearer. No such permittivity has a check against measurements.", "A finer k-mesh moved a soft mode's force constant by up to 0.1 eV/Å² in rutile, anatase and SrTiO₃, which is about 3% of a permittivity of 100, and 30% of one of 1,000. Equivalent axes can differ by as much. Four cases were repeated whole on finer meshes, which moved their gaps by under 1%.", "In the first 63 repeats in Quantum ESPRESSO, with other potentials, PBEsol's 1/ε differed by a median 3%. Soft crystals differed more: KTaO₃'s permittivity was about 330 here and 2,500 there, and BaO's 109 and 75.", "The learned potential slightly favours polar forms. Of the first 135 cells that were searched again from another seed, two ended lower, by 1 and 4 meV per formula unit. "], "doubts": ["Some of these results are doubtful; see the notes after them."], "static_permittivity_normal_to_the_film": {"r²SCAN+rVV10": 60.2, "PBEsol": 60.1, "LDA": 89.1}, "static_permittivity_along_a_b_c": {"r²SCAN+rVV10": [56.4, 102, 102], "PBEsol": [56.8, 99.7, 99.7], "LDA": [87.8, 177, 177]}, "mean_static_permittivity": {"r²SCAN+rVV10": 87.1, "PBEsol": 85.4, "LDA": 147}, "principal_static_permittivities": {"r²SCAN+rVV10": [46.6, 61.7, 153], "PBEsol": [50.5, 60.9, 145], "LDA": [72.5, 92.8, 277]}, "optical_permittivity_along_a_b_c": {"PBEsol on the r²SCAN+rVV10 structure": [5.66, 5.8, 5.8], "PBEsol": [5.63, 5.78, 5.78], "LDA": [5.87, 6.03, 6.03]}, "normal to the film": {"static_permittivity's_numerical_range": {"r²SCAN+rVV10": [58.6, 62.2], "PBEsol": [58.5, 62.1], "LDA": [84.4, 99.3]}, "permittivity_between_fields_of_±1_MV_per_cm": {"r²SCAN+rVV10": 62.0, "PBEsol": 61.8, "LDA": 166}, "polarisation_gained_in_each_field_uC_per_cm2": {"r²SCAN+rVV10": [5.24, 5.57], "PBEsol": [5.16, 5.62], "LDA": [8.54, 20.63]}, "energy_stored_in_each_field_J_per_cm3": {"r²SCAN+rVV10": [2.61, 2.86], "PBEsol": [2.58, 2.89], "LDA": [4.47, 2.85]}}, "soft_mode_along_a_b_c_per_cm": {"r²SCAN+rVV10": [51, 57, 57], "PBEsol": [48, 55, 55], "LDA": [52, 51, 51]}, "its_share_of_the_ions'_permittivity": {"r²SCAN+rVV10": [0.12, 0.28, 0.28], "PBEsol": [0.11, 0.31, 0.31], "LDA": [0.3, 0.47, 0.47]}, "the_cell's_lowest_and_highest_optical_vibration_per_cm": {"PBEsol": [48, 790]}, "gap_eV": {"r²SCAN+rVV10": 2.59, "PBEsol": 2.25, "LDA": 2.11, "HSE06": 3.71, "dielectric-dependent hybrid": 3.76}, "dielectric-dependent_hybrid's_share_of_exact_exchange": 0.174, "space_group": {"r²SCAN+rVV10": "Cc, with a polar distortion", "PBEsol": "Cc, with a polar distortion", "LDA": "Cc, with a polar distortion"}, "a_b_c_A": {"r²SCAN+rVV10": [3.959, 3.963, 3.963], "PBEsol": [3.95, 3.955, 3.955], "LDA": [3.913, 3.914, 3.914]}, "angles_deg": {"r²SCAN+rVV10": [91.6, 91.7, 91.7], "PBEsol": [91.6, 91.7, 91.7], "LDA": [91.8, 91.9, 91.9]}, "volume_per_formula_unit_A3": {"r²SCAN+rVV10": 62.11, "PBEsol": 61.7, "LDA": 59.84}, "mean_polar_shift_of_Ti_along_a_b_c_A": {"r²SCAN+rVV10": [-0.119, 0.094, 0.094], "PBEsol": [-0.124, 0.097, 0.098], "LDA": [-0.099, 0.072, 0.076]}, "polarisation_of_the_ions'_shifts_by_formal_charges_uC_per_cm2": {"r²SCAN+rVV10": 26.1, "PBEsol": 28.2, "LDA": 21.7}, "mean_angle_at_the_anions_that_join_octahedra_deg": {"r²SCAN+rVV10": 170.4, "PBEsol": 168.8, "LDA": 169.6}, "as_a_film": {"normal_along_a_b_c": [0.58, 0.58, 0.58], "electrode's_a_A": {"r²SCAN+rVV10": [4.019], "PBEsol": [4.009], "LDA": [3.976]}, "strain_of_a_that_sets_the_plane_percent": {"r²SCAN+rVV10": [3.13], "PBEsol": [2.99], "LDA": [3.19]}, "mean_stress_in_the_plane_GPa": {"r²SCAN+rVV10": 9.2, "PBEsol": 8.3, "LDA": 10.0}, "energy_over_the_stress-free_cell_meV_per_formula_unit": {"r²SCAN+rVV10": 114.5, "PBEsol": 96.9, "LDA": 119.7}}, "what_explains_them_in_r²SCAN+rVV10": {"by_element": {"Sr": {"mean_bond_A": 2.771, "shortest_bond_A": 2.638, "coordination": 11.2, "largest_shift_A": 0.15, "mean_PBEsol_born_charge_along_a_b_c_e": [2.56, 2.56, 2.56]}, "Ti": {"mean_bond_A": 1.95, "shortest_bond_A": 1.864, "coordination": 5.4, "largest_shift_A": 0.18, "mean_PBEsol_born_charge_along_a_b_c_e": [6.21, 6.39, 6.39]}, "O": {"largest_shift_A": 0.14, "mean_PBEsol_born_charge_along_a_b_c_e": [-2.92, -2.98, -2.98]}}, "framework's_bonds": {"ideal": 24, "lost": 0, "new": 0}, "valence_edge": {"over_the_mean_potential_at_the_oxygen_cores_eV": 122.19, "elements'_shares": {"O": 0.98}}, "conduction_edge": {"over_the_mean_potential_at_the_oxygen_cores_eV": 124.78, "elements'_shares": {"Ti": 0.88, "O": 0.09}}}, "changes": {"from": "perovskite SrTiO₃, as a (111) film at 0% biaxial strain", "1000 over the static permittivity normal to the film": {"r²SCAN+rVV10": 13.6, "PBEsol": 10.4, "LDA": 9.7, "methods_agree_on_the_sign": "yes"}, "1000 over the mean static permittivity": {"r²SCAN+rVV10": 10.0, "PBEsol": 8.4, "LDA": 5.7, "methods_agree_on_the_sign": "yes", "note": "In r²SCAN+rVV10 this change is only an estimate, since a direction in the cell that it's compared with is too flat to resolve. With a force constant of 0.02 eV/Å² there, 1000 over that cell's permittivity is 1.5, but it could be from 0 to 2.5."}, "the permittivity between fields of ±1 MV/cm normal to the film": {"r²SCAN+rVV10": -240.0, "PBEsol": -278.2, "LDA": -96.0, "methods_agree_on_the_sign": "yes"}, "the gap, in eV": {"r²SCAN+rVV10": 0.2, "PBEsol": 0.14, "LDA": 0.14, "HSE06": 0.2, "dielectric-dependent hybrid": 0.33, "methods_agree_on_the_sign": "yes"}}, "r²SCAN+rVV10_structure": {"cell_A": [[3.898, 3.905, -0.114], [4.019, -4.019, 0.0], [0.121, 0.115, -7.925]], "fractional_positions": {"Sr": "0.9972 0.9880 0.4941; 0.9984 0.9868 0.9954; 0.4984 0.4868 0.4954; 0.4972 0.4880 0.9941", "Ti": "0.9977 0.4839 0.7418; 0.9990 0.4826 0.2431; 0.4990 0.9826 0.7431; 0.4977 0.9839 0.2418", "O": "0.0109 0.5245 0.5050; 0.9931 0.4928 0.0052; 0.2379 0.2483 0.7498; 0.4931 0.9928 0.5052; 0.2626 0.2726 0.2568; 0.5109 0.0245 0.0050; 0.2642 0.7477 0.7671; 0.2390 0.7729 0.2416; 0.7390 0.2729 0.7416; 0.7626 0.7726 0.7568; 0.7642 0.2477 0.2671; 0.7379 0.7483 0.2498"}}, "notes_on_the_results": {"doubts": ["In the LDA a field of 1 MV/cm seems to switch the cell to another polarisation or form, so the permittivity between the fields includes that jump, and may not be reversible.", "In r²SCAN+rVV10, PBEsol and the LDA the cell is polar, so its permittivity may be a frozen ferroelectric's, and far from that at room temperature."]}, "run_times": ["a search with the learned potential PET-MAD, 3 runs (20 atoms): 119 to 157 s each on 16 vCPUs (AMD EPYC).", "PBEsol relaxation in VASP, 7 runs (20 atoms): 125 to 1,410 s each on 16 vCPUs (AMD EPYC, Intel Xeon).", "PBEsol forces on displaced atoms in VASP, 6 runs (20 atoms): 579 to 1,289 s each on 16 vCPUs (AMD EPYC, Intel Xeon).", "r²SCAN+rVV10 relaxation in VASP, 5 runs (20 atoms): 293 to 2,830 s each on 16 vCPUs (AMD EPYC, Intel Xeon).", "PBEsol permittivity and Born charges by perturbation theory in VASP, 3 runs (20 atoms): 719 to 1,308 s each on 16 vCPUs (AMD EPYC).", "r²SCAN+rVV10 forces on displaced atoms in VASP, 6 runs (20 atoms): 593 to 939 s each on 16 vCPUs (AMD EPYC, Intel Xeon).", "r²SCAN+rVV10 relaxation under constant forces in VASP, 3 runs (20 atoms): 324 to 1,400 s each on 16 vCPUs (AMD EPYC, Intel Xeon).", "PBEsol relaxation under constant forces in VASP, 2 runs (20 atoms): 177 to 264 s each on 16 vCPUs (AMD EPYC, Intel Xeon).", "LDA relaxation in VASP, 5 runs (20 atoms): 403 to 1,277 s each on 16 vCPUs (AMD EPYC, Intel Xeon).", "LDA forces on displaced atoms in VASP, 3 runs (20 atoms): 135 to 746 s each on 16 vCPUs (AMD EPYC).", "LDA permittivity and Born charges by perturbation theory in VASP (20 atoms): 762 s on 16 vCPUs (AMD EPYC).", "LDA relaxation under constant forces in VASP, 2 runs (20 atoms): 190 to 556 s each on 16 vCPUs (Intel Xeon).", "r²SCAN+rVV10 levels on a fine mesh in VASP (20 atoms): 203 s on 16 vCPUs (AMD EPYC).", "PBEsol levels on a fine mesh in VASP, 3 runs (20 atoms): 115 to 185 s each on 16 vCPUs (AMD EPYC, Intel Xeon).", "LDA levels on a fine mesh in VASP (20 atoms): 155 s on 16 vCPUs (AMD EPYC).", "HSE06 single point in VASP, 2 runs (20 atoms): 368 to 371 s each on 32 vCPUs (AMD EPYC).", "dielectric-dependent hybrid single point in VASP (20 atoms): 357 s on 32 vCPUs (AMD EPYC)."]}